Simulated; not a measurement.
{"formula": "RbNaTl4", "space_group": "P6/mmm", "property": "Bader charges", "method": {"name": "r²SCAN, with Bader's analysis of the density", "program": "our DFT code", "known_error": "In our tests on over 100 crystals, our DFT code's and VASP's mean charges of an element differed by 0.01 e in the median, and by about 0.3 e at most, in perchlorates, where our DFT code's match a calculation with all the electrons."}, "notes": ["A Bader charge is not an oxidation state: in a salt it's usually smaller, and in an alloy it also counts how the atoms share the space.", "Our own script averages the atoms' charges, and gives any maximum of the density on a bond between two like atoms of a non-metal or metalloid to those atoms.", "Electrons between the atoms, as in an electride, count as an atom's unless the density has a maximum there.", "The values leave out spin–orbit coupling."], "values": {"mean_charges_e": {"Rb": 0.74, "Na": 0.81, "Tl": -0.39}, "mean_basin_volumes_Å3": {"Rb": 32.7, "Na": 10.8, "Tl": 40.7}}, "structure": {"cell": {"a": 5.258, "c": 8.615}, "sites": [["Rb", "1a", 0, 0, 0], ["Na", "1b", 0, 0, 0.5], ["Tl", "4h", "1/3", "2/3", 0.3059]], "relaxed_in": "r²SCAN", "starting_structure": "a calculated one from the Alexandria database"}, "ground_state": {"method": "r²SCAN", "program": "our DFT code", "energy_above_hull_meV_per_atom": 9, "magnetic_order": "none"}, "notes_on_the_results": {"notes": ["The remaining notes are on the crystal's structure and ground state.", "Spin–orbit coupling takes the ground state's density of states at the Fermi level from 0.47 to 0.37 per eV per atom."]}, "run_times": {"this_property": ["Our DFT code, r²SCAN single point with Bader charges (6 atoms, 600 k-points): 15 s on 4 vCPUs (Intel Xeon)."]}}